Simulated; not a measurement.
{"fragment": "SiH2F2", "formula": "SiH2F2", "face": "hexagonal MoSi₂(10-11)", "about": "Part of a network of reactions for the thermal atomic layer deposition of MoSi2 on itself. The slab was cut from the crystal at rev-vdW-DF2's lattice (a = 4.612, c = 6.600 Å), and is 6.8 Å thick, with its lowest 45% of atoms held and Si outermost. In rev-vdW-DF2 it had the lowest surface energy, by only 0.7%, of 24 endings of 6 low-index faces that aren't polar, each in its smallest cell, at chemical potentials midway between those of the film's equilibria with its two neighbouring solids. In rev-vdW-DF2's tests of this slab with Cl, CO and an adatom, a finer k-mesh than the energies' moved an energy of adsorption by up to 0.02 eV (1.5%), a wider cell (where the site was the same) by 0.02 eV (1.3%), and more held layers by 0.03 eV (2.0%), where the percentages are of those energies' mean size. The solid MoSi2 of a cycle's reactions is the usual form, against which this one's static energy is +0.028 eV an atom in rev-vdW-DF2. The film is taken to be this form of the crystal, though it may grow in another, or be amorphous.", "method": "Plane-wave PAW DFT. rev-vdW-DF2 made the structures and vibrations, from starts that learned potentials proposed, and r²SCAN+rVV10, optB88-vdW and RPBE are single points on those structures. optB88-vdW is close kin to rev-vdW-DF2, so their agreement shows little, and RPBE has no dispersion, so it binds large fragments too weakly. A star marks what is adsorbed. Each fragment is alone in its cell on a clean face, where a film that grows is crowded and rough. Energies are electronic, with no zero-point energy unless they say so. The slab is Mo18Si42, with its lowest 27 atoms held, in a cell of 1.07 nm² by 25 Å, with a dipole correction. Its k-mesh is 2×2 shifted for structures and 3×3 for energies, which are extrapolated from a Gaussian smearing of 0.2 eV. Each energy had a search for lower electronic states. rev-vdW-DF2's also tested for a magnet, and the other methods have spin only where it found one. Free molecules and solids were relaxed in rev-vdW-DF2 too, in cells and meshes of their own, and each method has one cutoff for them and the slab. Atoms count as bonded within 1.22 times the sum of their covalent radii plus 0.1 Å, and hollows of different stacking aren't told apart. Wavenumbers are with the slab held still, so by the reduced mass the stretch of a bond to one of its atoms is too low, by up to about half where that atom is much the lighter.", "search": "The learned potential PET-MAD relaxed 112 starts, which were made by bringing the free molecule down onto the face, so a form that lies behind a barrier isn't among them. It then tried 64 changes to the lowest. Another learned potential relaxed 144 more starts. DFT relaxed 5 of the proposed structures.", "known_errors": ["Against 9 binding energies of H, O and small molecules on Ru, Rh and Ir, derived from measurements, the mean absolute error was 0.33 eV (29% of the mean size) in rev-vdW-DF2, 0.49 (43%) in r²SCAN+rVV10, 0.33 (29%) in optB88-vdW and 0.29 (25%) in RPBE. In rev-vdW-DF2, all of them were too strong. RPBE's error is mostly that of NH₃ and two alkanes, which it binds too weakly or not at all. In rev-vdW-DF2, 7 differences between them of over 0.2 eV (0.61 on average) were 25% off, and 100% had the right sign. So rev-vdW-DF2 missed our pass mark (0.2 eV and 25%, with differences under 50% off and 85% right in sign). Trends between faces are barely tested. No measured case had a halogen, a precursor or a large ligand, or was on Mo or a compound.", "A random 75 early fragments were searched again, about three times as hard and from another seed. In rev-vdW-DF2 that found a state over 0.1 eV lower (3% of a mean formation energy) in 6 of them, by at most 0.8 eV. The larger ones among them had had about 50 to 65 starts on PET-MAD, where later ones have 112."], "adsorption_energy_eV": {"reaction": "SiH2F2(g) → SiH2F2*", "rev-vdW-DF2": -0.25, "r²SCAN+rVV10": -0.26, "optB88-vdW": -0.31, "RPBE": 0.08, "range": "0.39 eV, 173% of their mean size (0.06 eV without RPBE)", "signs": "differ, but only by RPBE's"}, "formation_energy_eV": {"reaction": "2 HF(g) + SiH4(g) → SiH2F2* + 2 H2(g)", "rev-vdW-DF2": -2.72, "r²SCAN+rVV10": -2.87, "optB88-vdW": -2.89, "RPBE": -2.14, "range": "0.75 eV, 28% of their mean size (0.17 eV without RPBE)", "signs": "agree"}, "desorption": {"about": "Whole, by detailed balance with an ideal gas, assuming that every collision sticks with no barrier, on 15 sites a nm². It may react sooner. The adsorbate's atoms vibrate harmonically on a rigid slab, with imaginary modes and those under 50 cm⁻¹ raised to that, which understates the entropy of what is loosely bound.", "°C": [200, 300, 400], "rev-vdW-DF2_zero_point_change_on_adsorbing_eV": 0.02, "free_energy_of_adsorption_at_10_Pa_eV": {"rev-vdW-DF2": [0.83, 1.04, 1.25], "r²SCAN+rVV10": [0.82, 1.03, 1.24], "optB88-vdW": [0.77, 0.98, 1.19]}, "log10_rate_constant_per_s": {"rev-vdW-DF2": [12.9, 13.1, 13.3], "r²SCAN+rVV10": [12.7, 13.0, 13.2], "optB88-vdW": [12.2, 12.6, 12.8], "range": [0.7, 0.5, 0.5]}, "unbound_at_this_structure_or_too_weakly_bound_for_a_rate_in": ["RPBE"]}, "in_rev-vdW-DF2": {"bonded": "no bond to the slab", "bonds_to_the_slab_Å": "none, and the nearest contact is 3.20 Å", "own_bonds_Å": {"F1–Si2": 1.61, "Si2–H3": 1.48, "Si2–H4": 1.48, "Si2–F5": 1.6}, "bader_charge_e": -0.04, "bader_charges_e": {"F1": -0.87, "Si2": 2.99, "H3": -0.66, "H4": -0.66, "F5": -0.85}, "work_function_eV": {"clean": 5.07, "with_it": 5.31}, "largest_move_of_a_slab_atom_Å": 0.01, "wavenumbers_cm-1": "19 21 32 44 49 80 307 685 709 814 854 924 934 2199 2227", "structure_Å": "F1 0.00 0.00 2.57; Si2 -1.46 -0.43 3.08; H3 -1.91 -1.60 2.28; H4 -2.34 0.76 3.02; F5 -1.32 -0.89 4.60"}, "run_times": ["a search for a fragment's poses with the learned potential PET-MAD (65 atoms): 330 s on 16 vCPUs (AMD EPYC).", "relaxations with a learned potential, and not DFT (65 atoms): 17 s on one shared H100.", "rev-vdW-DF2 relaxation of a slab, 6 runs (60 to 65 atoms): 35 to 345 s each on 16 vCPUs (AMD EPYC, Intel Xeon).", "rev-vdW-DF2 single point on a slab, with a search for lower electronic states, 3 runs (60 to 65 atoms): 21 to 165 s each on 16 vCPUs (AMD EPYC, Intel Xeon).", "r²SCAN+rVV10 single point on a slab, with a search for lower electronic states, 2 runs (60 to 65 atoms): 94 to 115 s each on 16 vCPUs (AMD EPYC, Intel Xeon).", "optB88-vdW single point on a slab, with a search for lower electronic states, 2 runs (60 to 65 atoms): 38 to 47 s each on 16 vCPUs (AMD EPYC, Intel Xeon).", "RPBE single point on a slab, with a search for lower electronic states, 2 runs (60 to 65 atoms): 33 to 49 s each on 16 vCPUs (Intel Xeon).", "rev-vdW-DF2 force constants of an adsorbate by finite differences in the DFT code (65 atoms): 482 s on 16 vCPUs (Intel Xeon)."]}